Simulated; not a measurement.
{"material": "amorphous SiO₂/largely crystalline HfO₂ with an oxide layer of Sr", "family": "dipole layers between amorphous silica and largely crystalline hafnia", "design": {"dopant": "Sr", "codopant": null, "share": 50}, "added_cations_1e14_per_cm2": {"Sr": 7.26}, "method": "Learned potentials made this structure. NEP89 quenched the two films, and PET-MAD relaxed them, and then, with every mass set to 25 u, melted the middle of the stack at 5000 K, held it at 3200 K for 4.5 ps, cooled it to 1400 K in 9 ps and then to 100 K, and relaxed it. r²SCAN at 500 eV (PAW, Γ point, dipole correction) then relaxed it for up to 12 steps, towards 0.12 eV/Å. Atoms tagged 0 stayed where the potentials put them, and those tagged 2 moved as one body. The undoped stacks' and crystalline oxides' values were calculated beforehand in the DFT code, with the same PAW files. A threshold shift is the vacuum step of a blank, which is the same stack with a layer of HfO₂, less this stack's.", "check_against_measurements": "This method missed its check: for six elements, differences between mean shifts were 0.32 V off, where 0.25 was allowed and predicting no change gives 0.44. That supports a large change's direction, and not its size. The other quantities are unchecked. Measured with Sr alone, in other stacks: the most negative of five caps of unknown dose (Kirsch et al., Applied Physics Letters, 2008), whose shifts were 0.25 to 0.6 V in size (Sivasubramani et al., VLSI Symposium 2007).", "limits": "There is no silicon channel, gate metal or fixed charge, and the layer was put at the interface by hand. The potentials have no explicit long-range electrostatics. PET-MAD's energies favour large dipoles more than r²SCAN's do, so it probably exaggerates differences between layers. The slab's free faces can set its gap. The melt's height is fixed by an assumed volume for each oxide, which the added thickness mostly repeats.", "note": "This is one small glass. Its step scatters from glass to glass by 0.6 to 1.2 V, depending on the layer, so only the mean of many is a prediction. A state's shares are as the DFT code divides it among the atoms, and another division would give other shares.", "zero_of_the_shifts": "The blank only adds HfO₂ to HfO₂, which should shift nothing, yet its vacuum step lies 0.26 ± 0.05 V from that of the stack with no layer, for an unknown cause. So the zero of these shifts is unsure by about that much, and those from the blank were mostly more negative than the measured ones.", "threshold_shift_of_all_cells_V": {"mean": -1.185, "standard_error": 0.085, "cells": 127, "mean_from_the_stack_with_no_layer": -0.909}, "r2SCAN": {"vacuum_step_hafnia_less_silica_eV": -1.229, "slab_gap_eV": 3.537, "highest_filled_state_shares": {"Si": 0.04, "O": 0.95, "Hf": 0.0, "Sr": 0.01}, "lowest_empty_state_shares": {"Si": 0.0, "O": 0.41, "Hf": 0.59, "Sr": 0.0}, "threshold_shift_V": -0.175, "largest_force_left_eV_per_angstrom": 0.107, "dopants": {"Sr": {"effective_coordination_number": 5.34, "oxygen_bond_angstrom": 2.525, "share_of_its_oxygens_on_Si": 0.65, "share_of_its_oxygens_on_Hf": 0.58}}, "Si_O_Si_bridges": 40, "oxygens_on_one_Si": 16, "O_O_bonds": 0}, "structure_from_the_learned_potentials": {"cell_angstrom": [10.5, 10.5, 29.0], "elements": "Si O Si O O Si Si O Si O O O O Si O Si O O O O Si O Si O O Si Si Si O O O O Si O O Si O O O Si O O O Si O Si O O O O O O O Si Si O O O O O O O Si Si Si O Si O O Si O O O Hf O O O Hf Hf O Hf O O O O O O O O O O Hf O O O Hf O O O Hf O O O O O Hf O O O Hf O Hf O Hf Hf O Hf O O O O O Hf Hf O Hf Hf O O O Hf O Hf Hf O O Hf O O O Hf O Hf Hf Sr O O O Sr O Sr Sr O O Sr Sr Sr O O Sr", "tags": "0000110001101111111110100001111010101101010011010100110011100000000011001221112122121221222111111121221122212212212212111222111122122112212221111111111111111111", "positions_angstrom": [[4.75, 7.036, 8.605], [2.42, 5.132, 5.859], [0.911, 1.338, 6.124], [9.968, 1.146, 5.355], [8.71, 4.368, 12.048], [7.311, 5.604, 9.289], [4.015, 5.354, 6.237], [6.361, 6.863, 8.815], [9.177, 10.267, 5.788], [10.038, 7.639, 9.52], [5.141, 0.994, 12.073], [8.077, 5.046, 7.958], [2.992, 3.684, 12.992], [4.065, 0.791, 10.887], [5.27, 4.225, 15.331], [3.093, 8.33, 10.793], [2.382, 4.242, 10.482], [7.009, 2.515, 11.988], [4.419, 1.062, 9.338], [6.579, 1.123, 14.19], [1.5, 4.821, 9.265], [4.184, 5.686, 7.846], [9.841, 6.314, 10.522], [8.884, 2.545, 8.07], [4.571, 6.675, 5.449], [6.017, 2.934, 6.212], [1.333, 4.062, 6.453], [7.113, 4.063, 11.783], [2.79, 7.778, 12.266], [0.771, 6.116, 17.632], [3.854, 9.706, 11.046], [9.097, 10.41, 7.428], [2.096, 2.696, 16.904], [2.568, 8.235, 5.468], [2.7, 1.646, 11.265], [8.727, 3.839, 7.097], [8.217, 6.388, 10.406], [6.985, 0.961, 9.662], [7.56, 3.459, 6.007], [6.755, 1.012, 12.592], [10.188, 4.301, 6.46], [6.65, 4.474, 10.25], [1.618, 2.688, 5.618], [0.97, 7.788, 8.821], [1.864, 8.738, 9.784], [9.779, 3.489, 12.969], [4.386, 8.223, 7.545], [9.29, 2.085, 13.478], [6.209, 0.022, 7.464], [9.799, 0.574, 9.789], [0.701, 8.116, 7.286], [10.209, 9.089, 5.268], [0.603, 3.118, 12.021], [2.229, 3.163, 11.715], [6.171, 10.5, 5.834], [0.667, 1.459, 7.724], [1.787, 6.373, 8.868], [4.272, 6.342, 14.115], [4.126, 7.313, 10.048], [5.818, 1.536, 5.373], [7.659, 10.104, 5.258], [1.819, 3.884, 7.974], [4.148, 8.184, 5.922], [5.887, 1.155, 8.574], [1.2, 8.951, 5.982], [4.926, 4.071, 5.82], [9.696, 1.158, 8.314], [5.078, 9.391, 5.333], [10.108, 4.561, 14.138], [5.607, 5.429, 14.319], [1.77, 10.483, 5.994], [5.759, 2.565, 7.783], [3.114, 10.275, 14.016], [4.26, 2.461, 23.318], [0.26, 9.464, 21.729], [10.065, 4.228, 19.377], [4.189, 1.156, 19.437], [5.112, 9.96, 19.65], [6.926, 7.71, 22.215], [7.755, 10.319, 12.139], [4.262, 5.959, 23.316], [3.117, 0.711, 23.739], [1.372, 7.712, 20.101], [5.559, 7.709, 23.687], [0.092, 6.778, 15.21], [0.262, 5.963, 21.729], [5.51, 9.463, 21.731], [0.888, 2.18, 17.832], [0.307, 4.21, 23.684], [8.036, 2.46, 21.926], [8.038, 5.961, 21.924], [1.093, 5.71, 19.519], [6.81, 7.85, 20.148], [9.529, 0.432, 19.39], [3.156, 5.781, 19.077], [4.946, 6.492, 19.569], [8.692, 6.128, 16.981], [9.532, 8.308, 18.887], [8.366, 4.211, 23.737], [10.11, 4.75, 16.217], [5.507, 2.462, 21.73], [3.118, 7.712, 23.738], [1.581, 3.995, 16.055], [5.424, 8.82, 15.234], [0.257, 2.46, 21.726], [9.512, 2.46, 23.314], [3.116, 4.211, 23.742], [8.43, 8.71, 16.031], [5.558, 4.21, 23.687], [9.514, 9.46, 23.317], [6.852, 0.468, 20.174], [9.511, 5.96, 23.314], [0.31, 0.712, 23.686], [0.081, 2.319, 19.602], [1.675, 4.211, 22.213], [2.788, 9.462, 21.927], [1.764, 10.07, 15.532], [5.51, 5.96, 21.73], [0.957, 9.328, 17.39], [6.749, 6.392, 15.023], [1.932, 3.844, 20.13], [8.368, 0.713, 23.742], [4.262, 9.461, 23.316], [6.925, 0.711, 22.216], [5.598, 6.602, 17.669], [9.996, 7.714, 16.855], [6.617, 7.954, 16.462], [5.473, 4.316, 19.537], [2.785, 2.462, 21.928], [2.789, 5.96, 21.927], [3.894, 3.098, 19.664], [5.558, 0.712, 23.688], [1.674, 0.71, 22.212], [3.892, 8.464, 14.01], [4.105, 8.303, 19.511], [8.037, 9.461, 21.933], [1.677, 7.711, 22.213], [0.151, 10.219, 14.573], [8.368, 7.708, 23.741], [0.309, 7.712, 23.685], [6.924, 4.211, 22.213], [8.857, 3.308, 16.469], [0.683, 9.515, 19.406], [8.001, 9.43, 19.508], [1.749, 5.851, 13.428], [2.517, 1.432, 15.994], [6.531, 9.441, 18.081], [1.498, 0.747, 20.12], [8.751, 6.903, 13.68], [10.44, 4.978, 9.772], [4.312, 2.052, 14.324], [6.881, 4.449, 17.277], [6.288, 4.976, 12.868], [2.564, 8.117, 15.371], [8.619, 0.974, 15.451], [3.208, 5.881, 16.636], [7.948, 9.428, 9.806], [3.398, 3.238, 17.738], [10.422, 6.655, 11.947], [10.331, 0.447, 12.126]]}, "structure_after_r2SCAN": {"cell_angstrom": [10.5, 10.5, 29.0], "elements": "Si O Si O O Si Si O Si O O O O Si O Si O O O O Si O Si O O Si Si Si O O O O Si O O Si O O O Si O O O Si O Si O O O O O O O Si Si O O O O O O O Si Si Si O Si O O Si O O O Hf O O O Hf Hf O Hf O O O O O O O O O O Hf O O O Hf O O O Hf O O O O O Hf O O O Hf O Hf O Hf Hf O Hf O O O O O Hf Hf O Hf Hf O O O Hf O Hf Hf O O Hf O O O Hf O Hf Hf Sr O O O Sr O Sr Sr O O Sr Sr Sr O O Sr", "tags": "0000110001101111111110100001111010101101010011010100110011100000000011001221112122121221222111111121221122212212212212111222111122122112212221111111111111111111", "positions_angstrom": [[4.75, 7.036, 8.605], [2.42, 5.132, 5.859], [0.911, 1.338, 6.124], [9.968, 1.146, 5.355], [8.709, 4.31, 12.006], [7.301, 5.591, 9.279], [4.015, 5.354, 6.237], [6.361, 6.863, 8.815], [9.177, 10.267, 5.788], [10.028, 7.623, 9.494], [5.149, 0.977, 12.018], [8.077, 5.046, 7.958], [2.994, 3.612, 12.96], [4.067, 0.765, 10.846], [5.269, 4.138, 15.248], [3.088, 8.32, 10.773], [2.362, 4.238, 10.484], [7.038, 2.446, 11.918], [4.41, 1.042, 9.298], [6.596, 1.056, 14.128], [1.49, 4.814, 9.258], [4.184, 5.686, 7.846], [9.838, 6.285, 10.474], [8.884, 2.545, 8.07], [4.571, 6.675, 5.449], [6.017, 2.934, 6.212], [1.333, 4.062, 6.453], [7.118, 3.993, 11.72], [2.77, 7.757, 12.231], [0.79, 6.056, 17.516], [3.876, 9.678, 10.997], [9.097, 10.41, 7.428], [2.136, 2.626, 16.802], [2.568, 8.235, 5.468], [2.691, 1.605, 11.21], [8.727, 3.839, 7.097], [8.213, 6.359, 10.4], [6.984, 0.954, 9.656], [7.56, 3.459, 6.007], [6.772, 0.952, 12.53], [10.188, 4.301, 6.46], [6.647, 4.435, 10.202], [1.618, 2.688, 5.618], [0.97, 7.788, 8.821], [1.86, 8.747, 9.77], [9.773, 3.406, 12.91], [4.386, 8.223, 7.545], [9.289, 1.997, 13.41], [6.209, 0.022, 7.464], [9.8, 0.556, 9.778], [0.701, 8.116, 7.286], [10.209, 9.089, 5.268], [0.601, 3.048, 11.973], [2.223, 3.114, 11.68], [6.171, 10.5, 5.834], [0.667, 1.459, 7.724], [1.784, 6.372, 8.883], [4.273, 6.264, 14.037], [4.12, 7.295, 10.042], [5.818, 1.536, 5.373], [7.659, 10.104, 5.258], [1.819, 3.884, 7.974], [4.148, 8.184, 5.922], [5.887, 1.155, 8.574], [1.2, 8.951, 5.982], [4.926, 4.071, 5.82], [9.696, 1.158, 8.314], [5.078, 9.391, 5.333], [10.108, 4.47, 14.082], [5.602, 5.338, 14.234], [1.77, 10.483, 5.994], [5.759, 2.565, 7.783], [3.15, 10.194, 13.929], [4.176, 2.386, 23.18], [0.175, 9.389, 21.592], [10.054, 4.169, 19.195], [4.153, 1.055, 19.293], [5.087, 9.861, 19.483], [6.842, 7.635, 22.078], [7.757, 10.251, 12.076], [4.178, 5.884, 23.179], [3.032, 0.636, 23.602], [1.327, 7.64, 19.97], [5.474, 7.634, 23.55], [0.136, 6.697, 15.106], [0.178, 5.888, 21.592], [5.426, 9.388, 21.594], [0.903, 2.108, 17.695], [0.223, 4.135, 23.547], [7.952, 2.385, 21.789], [7.954, 5.886, 21.787], [1.092, 5.642, 19.391], [6.751, 7.778, 20.015], [9.495, 0.375, 19.233], [3.151, 5.685, 18.977], [4.946, 6.404, 19.436], [8.715, 6.049, 16.86], [9.503, 8.252, 18.745], [8.282, 4.136, 23.6], [10.137, 4.657, 16.152], [5.423, 2.387, 21.593], [3.034, 7.636, 23.601], [1.62, 3.924, 15.96], [5.484, 8.723, 15.14], [0.172, 2.384, 21.589], [9.427, 2.384, 23.177], [3.031, 4.136, 23.605], [8.457, 8.608, 15.884], [5.473, 4.135, 23.549], [9.43, 9.385, 23.18], [6.803, 0.396, 20.033], [9.427, 5.884, 23.177], [0.226, 0.637, 23.549], [0.063, 2.262, 19.45], [1.59, 4.136, 22.076], [2.704, 9.387, 21.79], [1.809, 10.004, 15.453], [5.426, 5.885, 21.592], [0.968, 9.254, 17.279], [6.759, 6.283, 14.923], [1.885, 3.742, 19.994], [8.284, 0.638, 23.604], [4.178, 9.386, 23.179], [6.84, 0.636, 22.079], [5.619, 6.485, 17.554], [10.024, 7.645, 16.726], [6.665, 7.842, 16.356], [5.462, 4.22, 19.461], [2.701, 2.387, 21.791], [2.705, 5.885, 21.79], [3.879, 2.996, 19.581], [5.474, 0.637, 23.551], [1.59, 0.635, 22.075], [3.92, 8.384, 13.961], [4.085, 8.211, 19.322], [7.952, 9.386, 21.796], [1.592, 7.636, 22.076], [0.195, 10.148, 14.509], [8.283, 7.633, 23.604], [0.225, 7.637, 23.548], [6.84, 4.136, 22.076], [8.887, 3.212, 16.39], [0.655, 9.448, 19.271], [7.982, 9.369, 19.393], [1.763, 5.784, 13.354], [2.576, 1.356, 15.91], [6.548, 9.356, 17.941], [1.453, 0.676, 19.988], [8.762, 6.733, 13.605], [10.417, 4.948, 9.718], [4.343, 1.98, 14.257], [6.898, 4.326, 17.187], [6.26, 4.89, 12.782], [2.618, 8.054, 15.337], [8.634, 0.866, 15.386], [3.246, 5.8, 16.534], [7.963, 9.416, 9.775], [3.427, 3.159, 17.651], [10.447, 6.608, 11.89], [10.391, 0.376, 12.094]]}, "run_times": ["melt and quench of 2 cells with the learned potential PET-MAD, 64 runs (160 atoms): 2,060 to 5,392 s each on 4 vCPUs (AMD EPYC, Intel Xeon).", "r²SCAN relaxation, 127 runs (160 atoms): 83 to 706 s each on 16 vCPUs (AMD EPYC, Intel Xeon).", "HSE06 single point, 4 runs (160 atoms): 406 to 810 s each on 16 vCPUs (AMD EPYC, Intel Xeon)."]}